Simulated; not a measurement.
{"formula": "Cu3CdTi4O12", "space_group": "Im-3", "property": "relaxed structure and ground state", "method": {"name": "RPBE", "program": "dft", "in_general": "The crystal is relaxed with density functional theory in a plane-wave PAW code, using RPBE, a GGA functional, with spin. DFT starts from a learned potential's guess (PET-MAD or PET-OMat) where that lies near the starting structure, and from the starting structure too where the guess goes far. A few collinear magnetic orders are tried wherever a moment survives, and the relaxation keeps the starting symmetry unless such an order lowers it. All this is at 0 K, for perfectly ordered crystals, without zero-point energy, spin–orbit coupling, a Hubbard U or long-range dispersion forces."}, "values": {"volume_Å3_per_atom": 10.63, "density_g_per_cm3": 5.36, "formation_energy_eV_per_atom": -1.876, "band_gap_eV": 0.56, "least_direct_gap_eV": 0.66, "magnetic_order": "antiferromagnetic", "net_spin_moment_μB_per_formula_unit": 0.0, "largest_atomic_spin_moment_μB": 0.56}, "structure": {"cell": {"a": 7.519}, "sites": [["Cu", "6b", 0, 0.5, 0.5], ["Cd", "2a", 0, 0, 0], ["Ti", "8c", 0.25, 0.25, 0.25], ["O", "24g", 0, 0.1792, 0.3041]], "relaxed_in": "RPBE", "starting_structure": "a measured one from the Crystallography Open Database", "before_relaxation": {"space_group": "Im-3", "cell": {"a": 7.39}, "sites": [["Cu", "6b", 0, 0.5, 0.5], ["Cd", "2a", 0, 0, 0], ["Ti", "8c", 0.25, 0.25, 0.25], ["O", "24g", 0, 0.173, 0.306]]}}, "measured": ["Measured at an unlisted temperature: a = 7.390 Å (Izvestiya Akademii Nauk SSSR, Neorganicheskie Materialy 27, 1991, 1991; COD 1536897). The relaxed volume is 5.3% larger. In the measured cell, the relaxed fractional coordinates put every atom within 0.05 Å of its measured place."], "notes_on_the_results": {"notes": ["Relaxed Cu₃CdTi₄O₁₂: space group Im-3, 20 atoms in the primitive cell, 10.63 Å³ per atom, 5.36 g/cm³", "Neighbours: Cu has 8 O (4 at 2.00 and 4 at 2.83 Å) [CuO₄ square, angles 85 to 95°; 4 more O at 3.32 Å]. Cd has 12 O at 2.65 Å [CdO₁₂ icosahedron]. Ti has 6 O at 2.00 Å [TiO₆ octahedron]. O has 2 Ti at 2.00 Å, 2 Cu at 2.00 and 2.83 Å and 1 Cd at 2.65 Å. The shortest Cu–Ti distance is 3.26 Å, Cd–Ti 3.26 Å, Cu–Cu 3.76 Å, Cu–Cd 3.76 Å and Ti–Ti 3.76 Å.", "Formation energy: −1.876 eV per atom, from fcc Cu (space group Fm-3m), hcp Cd (space group P6_3/mmc), hcp Ti (space group P6_3/mmc) and O₂ molecules.", "Magnetism: antiferromagnetic, with no net moment. Spins are opposed in all of the Cu–Cu pairs at 3.76 Å and in none at 5.32 Å. The spins form alternating (111) layers, 2.2 Å apart. The moments within atomic spheres, whose radii are about 0.4 of each atom's shortest bond and so grow with it, are Cu ±0.56, O ±0.07 μB.", "This is the lowest state found from five collinear starts. On the structure relaxed from parallel spins, rougher runs with fewer k-points give the states these energies in meV per Cu, by the share of Cu–Cu pairs that are opposed: this order (all at 3.76 Å), −12.0; 1/3 at 3.76 Å, −10.1; parallel, 0; 2/3 at 3.76 Å, +4.5. With the full k-points, and relaxed only where that promised a gain, this state lies 12.0 meV per Cu below parallel spins. This order promised next to none, so its structure is the one to which the parallel start relaxed. The list leaves out the state without moments, which lies at +137.", "Band gap (RPBE): 0.56 eV, indirect. The least direct gap is 0.66 eV. That is in the zone of the magnetic cell, which is twice as large as the crystal's primitive cell and folds its bands."]}, "run_times": {"this_calculation": ["RPBE single point, 7 runs: from 7 s (20 atoms, 4×4×4 k-mesh, light settings) to 57 s (40 atoms, 32 k-points, spin-polarised, light settings) on 4 vCPUs (Intel Xeon), summing to 2.6 min.", "RPBE single point (40 atoms, 108 k-points, spin-polarised): 27 s on 16 vCPUs (Intel Xeon).", "RPBE relaxation (20 atoms, 6×6×6 k-mesh, spin-polarised, 5 steps): 9 s on 16 vCPUs (AMD EPYC).", "RPBE single point with band energies, 3 runs (40 atoms, 108 k-points, spin-polarised): from 12 s (bands at 14 k-points) to 53 s (bands at 34 k-points) on 16 vCPUs, summing to 97 s.", "Together these used 46 vCPU-minutes."]}}